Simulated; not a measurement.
{"formula": "RbNaIn2Br6", "space_group": "R3", "property": "refractive index and optical absorption", "method": {"name": "r²SCAN+rVV10 by independent particles, moved to HSE06's gap, without excitons, local fields, phonons or spin–orbit coupling", "program": "dft", "known_error": "In our tests on 54 crystals with direct gaps over 1.2 eV, it missed the refractive index measured below the gap by 3% on average, while Abbe numbers were about a quarter too high, and absorption near the edge was often only half the measured."}, "notes": ["The onsets share the error of HSE06's gap. In our tests on 31 oxides and halides of Zn, Cd, Ga, In, Ge, Sn or Sb, HSE06's gap was nearly always narrower than the measured one, by 0.55 eV on average.", "Coordinates of k are in the reciprocal axes of the conventional cell.", "The remaining notes are on the crystal's structure and ground state.", "The gap of a halide in r²SCAN+rVV10 is typically 25 to 35% too narrow, by our tests."], "caution": "The crystal's structure or ground state is in some doubt; see the notes after the results.", "structure": {"cell": {"a": 8.004, "c": 18.543}, "sites": [["Rb", "3a", 0, 0, 0], ["Na", "3a", 0, 0, 0.4467], ["In", "3a", 0, 0, 0.2399], ["In", "3a", 0, 0, 0.7474], ["Br", "9b", 0.0397, 0.4333, -0.0043], ["Br", "9b", 0.0614, 0.6795, 0.8257]], "relaxed_in": "r²SCAN+rVV10", "starting_structure": "a calculated one from the Alexandria database"}, "values": {"refractive_index_at_long_wavelengths": 2.02, "electronic_permittivity": 4.06, "refractive_index_at_589_nm": 2.33, "refractive_index_at_589_nm_by_polarisation": {"across c": 2.4, "along c": 2.19}, "birefringence_at_long_wavelengths": 0.066, "birefringence_at_589_nm": 0.215, "abbe_number": null, "onset_of_direct_absorption_at_1_per_μm_eV": 2.37, "onset_above_band_gap_eV": 0.28, "onset_of_direct_absorption_at_10_per_μm_eV": 2.39, "direct_absorption_at_589_nm_per_μm": 0, "efficiency_of_an_ideal_solar_cell_0.5_μm_thick_by_direct_absorption_percent": 12.6}, "ground_state": {"method": "r²SCAN+rVV10", "program": "dft", "energy_above_hull_meV_per_atom": 64, "magnetic_order": "none"}, "notes_on_the_results": {"notes": ["Every transition is moved up by 0.46 eV, which makes the least direct gap 2.37 eV, as in HSE06. The band gap in HSE06 is 2.09 eV, and without phonons nothing is absorbed between the two.", "The transition across r²SCAN+rVV10's least direct gap, at the zone-boundary point k = (0.5, 0, 0.5), is allowed: its Kane energy 2|p|²/m is 1.74 eV, as a mean over polarisations (2.3 across c and 0.57 along c).", "Up to 9 eV, the mean ε₂, smoothed by 0.1 eV, has peaks of 4.5 at 2.5 eV, 3.7 at 4.6 eV and 5.2 at 6.4 eV.", "The mean index doesn't rise from 656 nm to 486, where it is 2.21 and 2.13, so it has no Abbe number.", "Sunlight (AM1.5G) offers 12.7 mA/cm² above the band gap of 2.09 eV, of which a film 500 nm thick on a mirror, with no reflection at its front, absorbs 7.7 by direct transitions. With only the radiative loss of a perfect absorber with that gap, a film's efficiency would be 12.6%.", "The remaining notes are on the crystal's structure and ground state.", "The crystal's relaxation moved far from the starting structure."]}, "run_times": {"this_property": ["HSE06 single point with band energies (10 atoms, 3×3×3 k-mesh, bands at 3 k-points): 53 s on 16 vCPUs (Intel Xeon).", "r²SCAN+rVV10 single point with independent-particle optics (10 atoms, 4×4×4 k-mesh, 102 bands, k·p interpolation between the k-points): 74 s on 4 vCPUs (Intel Xeon).", "r²SCAN+rVV10 single point with independent-particle optics (10 atoms, 4×4×4 k-mesh, 1 k-point for the optics, 21 empty bands): 39 s on 4 vCPUs (Intel Xeon).", "Together these used 22 vCPU-minutes."]}}